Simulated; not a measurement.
{"formula": "NiSi", "space_group": "Pnma", "property": "the elastic constants, and the bulk, shear and Young's moduli", "method": {"name": "small strains, starting from the crystal as relaxed in LAK", "program": "VASP 6.6.1", "run_in": "LAK", "as_run": ["VASP strained the relaxed crystal, in LAK."], "in_general": "The cell is strained slightly along each independent direction, its atoms are relaxed, and the elastic constants are read from the stresses, in the ground state's own method and magnetic order. The moduli are Hill's means for a dense polycrystal at 0 K. They say how a perfect crystal gives at first, and nothing of when it yields or breaks. Our DFT code, VASP or ABINIT gives the forces and stresses, and our own scripts fit the constants to them. Outside our DFT code they also relax the atoms, and they correct VASP's stress for its cutoff."}, "notes": ["VASP strained the relaxed crystal, in LAK."], "caution": "Some of these results are doubtful; see the notes after them.", "values": {"bulk_modulus_in_GPa": 165, "shear_modulus_in_GPa": 83, "Young's_modulus_in_GPa": 214}, "structure": {"cell": {"a": 5.17, "b": 3.352, "c": 5.656}, "sites": [["Ni", "4c", 0.006, 0.25, 0.188], ["Si", "4c", 0.1761, 0.25, 0.5806]], "relaxed_in": "LAK", "starting_structure": "a measured one from the Crystallography Open Database"}, "notes_on_the_results": {"notes": ["Elastic constants in GPa (atoms relaxed under strains of about 2%, x along a and y in the plane of a and b): C₁₁ = 273, C₁₂ = 160, C₁₃ = 79.3, C₂₂ = 222, C₂₃ = 148, C₃₃ = 235, C₄₄ = 116, C₅₅ = 131, C₆₆ = 131.", "A polycrystal, by Hill's mean: bulk modulus 165 GPa, shear modulus 83.2 GPa, Young's modulus 214 GPa, Poisson's ratio 0.28. The crystal is so anisotropic that the mean is only a rough guide, since Reuss's and Voigt's bounds put the shear modulus between 68.0 and 98.4 GPa."]}, "run_times": {"this_calculation": ["The learned potential PET-OMat, finite-difference Hessian to precondition DFT's relaxation, 6 runs (8 atoms): 10 to 11 s each on 4 vCPUs (AMD EPYC), summing to 64 s.", "VASP, LAK relaxation in a fixed cell for the elastic constants, 6 runs (8 atoms, 3,120 k-points): from 52 min (6 steps) to 83 min (7 steps) on 32 vCPUs, summing to 7.0 h.", "Together these used 224 vCPU-hours."]}}